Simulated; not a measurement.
{"formula": "EuNiPH", "space_group": "P4/nmm", "property": "band gap", "method": {"name": "HSE06, without phonons or spin–orbit coupling", "program": "dft", "known_error": "In our tests HSE06 closed several narrow gaps, of up to 0.3 eV, and an optical one of 0.75 eV. A zero can also be false where the real crystal has a lower symmetry."}, "notes": ["The run keeps the crystal's symmetry, so it could miss a gap that needs orbitals or charges to order.", "The remaining notes are on the crystal's structure and ground state.", "r²SCAN puts Eu's filled 4f levels too high, which narrows the gap of a compound of divalent Eu or closes it, and its volume can be 5% too small.", "r²SCAN can choose the wrong magnetic order in a metal."], "values": {"band_gap_eV": 0.0}, "structure": {"origin_choice": 2, "cell": {"a": 3.874, "c": 7.871}, "sites": [["Eu", "2c", 0.25, 0.25, 0.3277], ["Ni", "2a", 0.75, 0.25, 0], ["P", "2c", 0.25, 0.25, 0.8554], ["H", "2b", 0.75, 0.25, 0.5]], "relaxed_in": "r²SCAN", "starting_structure": "a calculated one, made by putting other elements into a structure from the Materials Project or the Crystallography Open Database and relaxing it with the learned potential PET-OMat"}, "ground_state": {"method": "r²SCAN", "program": "dft", "energy_above_hull_meV_per_atom": 0, "band_gap_eV": 0.0, "magnetic_order": "antiferromagnetic"}, "run_times": {"this_property": ["HSE06 single point with band energies, 2 runs (8 atoms, 128 k-points, bands at 1 k-point, spin-polarised): 2.4 to 4.4 min each on 16 vCPUs (Intel Xeon).", "PBEsol+U single point (8 atoms, 18 k-points, spin-polarised): 9 s on 4 vCPUs (Intel Xeon).", "PBEsol+U search for the lowest filling of the orbitals (8 atoms, 18 k-points, spin-polarised, light settings): 37 s on 4 vCPUs (Intel Xeon).", "PBEsol+U single point (8 atoms, 18 k-points, spin-polarised): 9 s on 4 vCPUs (Intel Xeon).", "Together these used 1.9 vCPU-hours."]}}